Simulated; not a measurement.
{"formula": "LaPt4Au", "space_group": "F-43m", "property": "optical response and colour of a metal", "method": {"name": "r²SCAN", "program": "dft", "known_error": "In our tests on 21 metals, its reflectance near 633 nm missed the measured one by 4 percentage points in the median, but by 19 to 28 in copper, TiN and AuAl₂, and in an earlier test by 38 in VN."}, "notes": ["The spectrum is that of independent particles, without local fields or spin–orbit coupling. The free electrons' damping isn't calculated, but taken as 0.1 eV. The transitions between bands are smeared by 0.1 eV, and their lifetimes, which would smooth peaks and dips, are left out.", "A reflectance is a flat surface's at normal incidence, and the colour is that of its mirror reflection in daylight. They and ε are means over polarisations. The film is free-standing and has that mean ε, and the sunlight is AM1.5G. The sphere is far smaller than the wavelength, and a value for a range is a mean over photon energy. The dip is the lowest clear local minimum from 390 to 750 nm, and its place is only rough.", "r²SCAN misplaces the f levels of La, so the transitions from or to them are unreliable.", "The lowest plasmon is taken as the first energy at which ε₁ rises through zero with an ε₂ under 2, or under 5 if that zero is sharp. The strongest peak of energy loss can lie far higher. Over 8 eV ε₁ often grazes zero, so the plasmon can be many eV wide, and another zero could have counted. Its energy hasn't been tested against measurement."], "structure": {"cell": {"a": 7.634}, "sites": [["La", "4a", 0, 0, 0], ["Pt", "16e", 0.6243, 0.6243, 0.6243], ["Au", "4c", 0.25, 0.25, 0.25]], "relaxed_in": "r²SCAN", "starting_structure": "a calculated one from the Alexandria database"}, "values": {"unscreened_plasma_energy_of_free_electrons_eV": 4.93, "lowest_plasmon_eV": 10.84, "interband_onset_eV": null, "reflectance_percent": {"450 nm": 56, "550 nm": 50, "633 nm": 48, "650 nm": 49}, "permittivity_at_633_nm": {"ε1": 2.7, "ε2": 17}, "dip_in_reflectance": {"wavelength_nm": 600, "reflectance_percent": 47}, "interband_ε2": {"0.5 eV": 37, "0.75 eV": 31, "1 eV": 35, "1.25 eV": 28, "1.5 eV": 21, "2 eV": 16, "3 eV": 18, "5 eV": 8.9}, "colour_CIELAB": {"L*": 76, "a*": -2, "b*": -6, "C*": 6}, "sunlight_absorbed_by_an_opaque_piece_percent": 42, "daylight_through_a_10_nm_film_percent": 22, "absorption_of_a_small_sphere_in_water_um2_per_um3": {"400 to 700 nm": 12, "700 to 1350 nm": 5.7}, "mean_interband_ε2_from_800_to_2500_nm": 30}, "ground_state": {"method": "r²SCAN", "program": "dft", "energy_above_hull_meV_per_atom": 7, "magnetic_order": "none"}, "notes_on_the_results": {"notes": ["The mean ε₁ first rises through zero at 1.82 eV, but with an ε₂ of 18 that is too damped to count as a plasmon. The lowest zero that is sharp, or has little loss, is the plasmon at 10.84 eV.", "Up to 8 eV, the mean ε₂ of the transitions between bands has local peaks of 23 at 2.4 eV and 10 at 5.2 eV. It is already over 1 at 0.3 eV, the lowest energy that is looked at, so no onset is given. A clear window, in which it stays under 1 just above the plasmon, is looked for only where the plasmon lies under 5 eV.", "Between 0.5 and 5 eV, a small sphere of it in water absorbs with its most prominent peak at 1.92 eV, where its cross-section for each volume is 11 μm² per μm³ and ε is 1.9 + 17i. By 5 eV that cross-section has risen further, to 46. The sphere's plasmon needs ε₁ near −3.5 and a small ε₂."]}, "run_times": {"this_property": ["r²SCAN single point with independent-particle optics (6 atoms, 8×8×8 k-mesh, 117 bands, k·p interpolation between the k-points): 39 s on 4 vCPUs (AMD EPYC)."]}}